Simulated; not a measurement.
{"film": "amorphous InGaZnO₄", "defect": "one added H", "method": "Plane-wave PAW DFT in VASP 6.6.1, with the potentials In_d, Ga_d_GW, Zn, O and H, at 450 eV, in a periodic amorphous cell of about 72 metal atoms, made self-consistent at the one k-point (¼, ¼, ¼). Each run begins with a rough one in PBEsol, which in a charged cell gives a BRMIX warning, as it starts from neutral atoms. Every run is a single point at a structure that r²SCAN relaxed in our DFT code, in a cell that a learned potential had quenched. A defect's structure is a minimum from a search about one site. It needn't be the lowest there, nor its charge the stable one. The cell has one defect for about 100 O, and a uniform background cancels any charge. Its O are matched to the perfect film's by the least movement, which also names any vacant site, and a distance from the defect is from the nearest of that site and its H. The O K edge is the absorption of X-rays by one O's 1s electron, in the dipole approximation, as the mean of three polarisations. The cell is made self-consistent, without spin, with a whole 1s electron or half of one taken from that O and from the cell, in the meta-GGA r²SCAN or LAK. With that density held, the empty levels are found at four special k-points. A line's energy is its level, plus the cost in total energy of the whole hole in the same functional, plus one constant for each method, which puts crystalline ZnO's highest peak at 537.6 eV, the median of seven published spectra, which span 1.1 eV. Lines are Gaussians, 1 eV wide at half height, and there are no vibrations or excitations of a second electron. Everything is for 528 to 548 eV. The edge is where the cross-section first reaches 0.25 Mb, the mean energy is weighted by it, and a peak is a maximum that stands out by 3% of the highest. An initial-state shift is the depth of r²SCAN's 1s level with no hole, less the mean in the perfect cell. For that, the levels of the half of the atoms that lie furthest from the defect are aligned with the perfect cell's. The O is the hydroxyl's, or at a vacancy the one within 4 Å whose level the vacancy changes most, up or down. It's compared with the O at the same site of the perfect film. A film's spectrum would be the mean over all its O. The initial-state shifts aren't corrected for the charged defect's periodic images or background. In, Ga and Zn count as bonded to O within 2.65, 2.35 and 2.5 Å, and to H within 2.45, 2.2 and 2.25, and H to O within 1.3.", "film's_making": "The film is modelled by 8 cubic, periodic and stoichiometric cells of 168 atoms, with no surface and no hydrogen of their own. A learned potential cooled each from a melt, at 10 K/ps from 1,900 to 700 K, at no pressure. r²SCAN relaxed the cells to zero pressure, though a cube keeps a shear stress of about 1 GPa, and aged them: it put a vacancy (neutral, and +2) or a proton at each O, or a hydride beside each metal atom, relaxed, undid that and relaxed again, and kept any form that was over 0.04 eV lower with no O–O or metal–metal bond. A wider search can still find lower ones. A sputtered or ALD film isn't made so, and its structure may differ.", "known_errors": "At three sites in r²SCAN with a whole hole, a 3×3×3 mesh in place of the four k-points changed the cross-section by 1% on average, and moved the edge and peaks by at most 0.1 eV, though a faint peak can come or go. No larger cell was tried, and no second code has repeated a spectrum.", "lab_check": "Six measured peaks of crystalline β-Ga₂O₃, In₂O₃ and Mg(OH)₂ were compared with our nearest ones. On the scale that we had fixed beforehand, from the highest peaks of ZnO and MgO, r²SCAN's with a whole hole were 1.0 eV off on average, or 30% of the peaks' spacing, which misses our bar of 15%. That matched different peaks of MgO, so after seeing the spectra we set the scale here on ZnO alone. On it the miss is 0.5 eV (15%) with a whole hole in either functional, which is no fresh test. Half a hole does as well on the oxides, but gives no separate first peak in the hydroxide. The heights weren't checked, and we found no measured spectrum of a film like these or of a defect.", "series": "O K edges: added H atoms in amorphous InGaZnO₄", "cell": {"name": "cell 3, site 113, from a later search", "atoms_with_no_defect": "In24 Ga24 Zn24 O96", "side_Å": 12.92, "film's_density_g/cm³": 5.84}, "charge": "+1", "hydrogen_is": "a hydroxyl", "atoms_within_4_Å_of_the_defect_or_described_below,_by_their_numbers_in_this_cell,_xyz_in_Å": "H 168: 0.00 0.00 0.00; O 130: 0.92 -0.21 0.29; O 118: -1.67 -0.09 -0.13; Ga 25: 1.10 -1.95 1.00; Ga 43: -1.80 -0.98 1.44; O 135: 0.09 2.42 1.14; In 7: 2.09 1.60 0.84; O 114: 0.13 0.65 -2.69; In 12: -1.90 -1.19 -1.75; O 165: -0.76 -2.48 1.19; O 131: -1.15 0.04 2.85; Ga 42: -1.09 1.91 2.37; Ga 46: 1.05 2.16 -2.34; O 163: 1.50 -1.48 2.70; Zn 58: 1.16 -0.98 -3.13; O 113: 2.60 1.87 -1.38; O 92: 2.69 -1.07 -2.06; O 133: 3.64 0.15 0.47; O 122: -0.37 -2.22 -2.93; In 9: 0.84 0.25 3.69; O 125: 1.93 -3.31 0.14; Ga 40: 3.65 0.31 -1.38; O 148: 2.30 1.45 2.92", "about_this_form": ["The film doesn't go back once this defect is undone, so its changes include a lasting rearrangement."], "O": "atom 130", "is": "a hydroxyl's O", "neighbours_(and_how_many_O_each_metal_has)": "Ga at 1.88 Å (4 O), In at 2.23 Å (6 O); H at 0.992 Å", "from_the_defect_Å": 0.99, "in_the_perfect_film": "Ga at 1.86 Å (4 O), Ga at 2.04 Å (5 O), In at 2.15 Å (6 O)", "moved_from_there_Å": 1.28, "initial-state_shift_in_r²SCAN_eV": 0.02, "of_which_the_change_from_the_perfect_film_eV": 0.59, "absorption_in_the_perfect_film": {"cross-section_in_Mb_at_every_0.5_eV_from_528_eV": {"r²SCAN, whole hole": "0.00 0.00 0.00 0.00 0.01 0.04 0.12 0.27 0.44 0.64 0.83 0.87 0.95 0.98 0.77 0.61 0.53 0.50 0.56 0.66 0.72 0.70 0.73 0.77 0.69 0.59 0.55 0.53 0.53 0.48 0.38 0.35 0.35 0.30 0.25 0.27 0.31 0.35 0.37 0.37 0.35", "r²SCAN, half a hole": "0.00 0.00 0.00 0.01 0.03 0.07 0.16 0.29 0.43 0.56 0.67 0.80 1.03 1.10 0.91 0.73 0.63 0.63 0.67 0.73 0.73 0.81 0.98 0.98 0.85 0.75 0.67 0.71 0.74 0.62 0.51 0.47 0.39 0.33 0.32 0.33 0.37 0.40 0.42 0.40 0.38", "LAK, whole hole": "0.00 0.00 0.00 0.00 0.01 0.05 0.14 0.29 0.46 0.67 0.83 0.86 0.91 0.92 0.74 0.60 0.52 0.49 0.56 0.64 0.69 0.66 0.70 0.74 0.66 0.58 0.55 0.51 0.50 0.46 0.37 0.34 0.34 0.30 0.26 0.27 0.31 0.34 0.37 0.37 0.35"}, "peaks_in_eV_(and_Mb)": {"r²SCAN, whole hole": "534.3 (1.00), 539.4 (0.78), 547.2 (0.38)", "r²SCAN, half a hole": "534.3 (1.12), 539.2 (1.01), 541.9 (0.74), 547.0 (0.42)", "LAK, whole hole": "534.3 (0.94), 539.4 (0.74)"}, "edge_eV": {"r²SCAN, whole hole": 531.43, "r²SCAN, half a hole": 531.36, "LAK, whole hole": 531.38}, "mean_energy_eV": {"r²SCAN, whole hole": 538.42, "r²SCAN, half a hole": 538.7, "LAK, whole hole": 538.4}}, "absorption_with_the_defect": {"cross-section_in_Mb_at_every_0.5_eV_from_528_eV": {"r²SCAN, whole hole": "0.00 0.00 0.00 0.00 0.00 0.00 0.00 0.01 0.03 0.08 0.17 0.30 0.56 0.75 0.65 0.54 0.57 0.66 0.76 0.88 1.06 1.28 1.50 1.46 1.15 0.86 0.70 0.56 0.46 0.44 0.45 0.41 0.36 0.37 0.43 0.44 0.39 0.34 0.31 0.31 0.33", "r²SCAN, half a hole": "0.00 0.00 0.00 0.00 0.00 0.00 0.01 0.02 0.05 0.10 0.15 0.24 0.43 0.62 0.63 0.59 0.60 0.58 0.55 0.56 0.65 0.81 1.03 1.35 1.51 1.46 1.33 1.06 0.84 0.75 0.67 0.56 0.51 0.54 0.57 0.55 0.50 0.42 0.38 0.40 0.40", "LAK, whole hole": "0.00 0.00 0.00 0.00 0.00 0.00 0.00 0.01 0.02 0.07 0.15 0.28 0.50 0.70 0.67 0.57 0.60 0.68 0.77 0.88 1.06 1.23 1.40 1.38 1.13 0.87 0.73 0.60 0.47 0.42 0.43 0.42 0.37 0.36 0.40 0.44 0.40 0.35 0.31 0.30 0.33"}, "peaks_in_eV_(and_Mb)": {"r²SCAN, whole hole": "534.5 (0.75), 539.2 (1.53), 545.3 (0.45)", "r²SCAN, half a hole": "534.7 (0.64), 540.0 (1.51), 545.0 (0.57)", "LAK, whole hole": "534.6 (0.72), 539.2 (1.43), 545.4 (0.44)"}, "edge_eV": {"r²SCAN, whole hole": 533.34, "r²SCAN, half a hole": 533.52, "LAK, whole hole": 533.41}, "mean_energy_eV": {"r²SCAN, whole hole": 539.61, "r²SCAN, half a hole": 540.34, "LAK, whole hole": 539.64}}, "change_from_the_perfect_film_eV": {"edge": {"r²SCAN, whole hole": 1.91, "r²SCAN, half a hole": 2.16, "LAK, whole hole": 2.03}, "mean energy": {"r²SCAN, whole hole": 1.19, "r²SCAN, half a hole": 1.64, "LAK, whole hole": 1.24}}, "run_times": ["r²SCAN ground state, with core levels and field gradients, in VASP, 2 runs (168 to 169 atoms): 440 to 699 s each on 16 vCPUs (AMD EPYC, Intel Xeon).", "r²SCAN single point with a core hole, and its absorption at that density, in VASP, 2 runs (168 to 169 atoms): 1,592 to 2,337 s each on 16 vCPUs (AMD EPYC, Intel Xeon).", "r²SCAN single point with half a core hole, and its absorption at that density, in VASP, 2 runs (168 to 169 atoms): 2,021 to 2,918 s each on 16 vCPUs (Intel Xeon).", "LAK single point with a core hole, and its absorption at that density, in VASP, 2 runs (168 to 169 atoms): 2,210 to 3,008 s each on 16 vCPUs (AMD EPYC, Intel Xeon).", "LAK ground state, with core levels and field gradients, in VASP, 2 runs (168 to 169 atoms): 595 to 636 s each on 16 vCPUs (Intel Xeon)."]}